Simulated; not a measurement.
{"formula": "BaPt3In4", "space_group": "R-3m", "property": "plasma frequency and Fermi velocity", "method": {"name": "r²SCAN", "program": "The DFT code and BoltzTraP2 26.3.1", "known_error": "In our tests on 28 metals, its plasma frequencies missed the measured ones by 13% in the median and were mostly too high, most of all in the magnets Fe and FeSn, at 1.7 and 2.6 times the measured."}, "notes": ["BoltzTraP2 interpolated the bands from 306 irreducible k-points. The sums over the Fermi surface are at 300 K, without spin–orbit coupling. The plasma frequency is Drude's, unscreened. All electrons are taken to have one mean free path λ, which isn't calculated. Correlations that make electrons heavier are left out."], "structure": {"cell": {"a": 4.558, "c": 33.604}, "sites": [["Ba", "3a", 0, 0, 0], ["Pt", "3b", 0, 0, 0.5], ["Pt", "6c", 0, 0, 0.2712], ["In", "6c", 0, 0, 0.1909], ["In", "6c", 0, 0, 0.4161]], "relaxed_in": "r²SCAN", "starting_structure": "a calculated one from the Alexandria database"}, "values": {"plasma_frequency_eV": 4.39, "rms_fermi_velocity_1e5_m_per_s": 6.67, "resistivity_times_mean_free_path_1e-16_ohm_m2": 19.6, "lowest_plasma_frequency_eV": 2.77, "highest_plasma_frequency_eV": 5.01, "resistivity_times_mean_free_path_along_best_axis_1e-16_ohm_m2": 15.2, "resistivity_times_mean_free_path_along_worst_axis_1e-16_ohm_m2": 46.7}, "ground_state": {"method": "r²SCAN", "program": "dft", "energy_above_hull_meV_per_atom": 104, "magnetic_order": "none"}, "notes_on_the_results": {"notes": ["The plasma frequency is 5.01 eV in the ab plane and 2.77 along c, with a root mean square of 4.39. On their own k-mesh, these sums have 0.42 states per eV and atom at the Fermi level.", "The resistivity times λ is 15.2 × 10⁻¹⁶ Ω m² in the ab plane and 46.7 along c, with a harmonic mean of 19.6.", "The remaining notes are on the crystal's structure and ground state.", "Another structure of this formula, one built by analogy with a form of BaAu₃In₄, in space group P4/mmm, lies 83 meV per atom below the crystal."]}, "run_times": {"this_property": ["r²SCAN single point with band energies (8 atoms, 338 k-points, bands at 49 k-points): 23 s on 4 vCPUs (Intel Xeon).", "r²SCAN single point with band energies, 4 runs (8 atoms, 338 k-points): from 24 s (bands at 306 k-points) to 48 s (bands at 320 k-points) on 16 vCPUs (Intel Xeon), summing to 2.4 min.", "BoltzTraP2, band interpolation and Boltzmann transport, 3 runs (8 atoms, 6 bands): from 7 s (49 irreducible k-points) to 13 s (306 irreducible k-points) on 4 vCPUs (AMD EPYC), summing to 29 s.", "Together these used 41 vCPU-minutes."]}}